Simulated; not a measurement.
{"formula": "Ru4Si3", "space_group": "Pnma", "property": "phonon spectrum", "method": {"name": "harmonic phonons by finite displacements in r²SCAN", "program": "The DFT code for the forces and phonopy 4.13 for the interpolation, with our own scripts for the force constants and sums", "known_error": "In our tests on crystals that r²SCAN makes metals without moments, the entropy at 298 K was typically 2% from the measured one and at worst 13% too low (13 crystals), the highest optical frequency at Γ, without any longitudinal shift, typically 4% and at worst 14% (14), and the zone's boundary wasn't tested."}, "notes": ["The force constants are from frozen waves at 10 distinct wavevectors, on a superlattice that is at least 13 Å across.", "The k-mesh stands for a supercell 38 Å across, and not the 48 or more that we aim at in a metal, to keep within our limits on one calculation's memory and time.", "The electrons are smeared by 0.15 eV, which weakens any anomaly that comes from the Fermi surface.", "The sums over the modes are given whether or not the crystal survives to each temperature, and leave out anharmonicity, thermal expansion and the electrons' part.", "The k-points can move a metal's low modes far: in our tests a denser mesh raised one by half in one metal, and made a large imaginary one real in another.", "An instability that the Fermi surface causes between the calculated wavevectors could be missed, as could a weak one to a uniform strain.", "The Debye temperature is that of a Debye spectrum with the same mean frequency, and can lie far from the usual one, which rests on the sound waves.", "The dispersion's lines are in the reciprocal axes of the conventional cell, and run from Γ up to the wave that doubles the primitive cell. A point with * is interpolated, which is least sure for the lowest branches, and can make a real mode imaginary.", "Wavevectors q are in the reciprocal axes of the conventional cell."], "structure": {"cell": {"a": 5.177, "b": 4.008, "c": 17.13}, "sites": [["Ru", "4c", 0.0094, 0.25, 0.1067], ["Ru", "4c", 0.1733, 0.25, 0.5294], ["Ru", "4c", 0.3414, 0.25, 0.8361], ["Ru", "4c", 0.346, 0.25, 0.2358], ["Si", "4c", 0.0043, 0.25, 0.3965], ["Si", "4c", 0.1506, 0.25, 0.9664], ["Si", "4c", 0.377, 0.25, 0.69]], "relaxed_in": "r²SCAN", "starting_structure": "a calculated one from the Materials Project"}, "values": {"has_imaginary_modes": false, "highest_frequency_cm-1": 422, "optical_frequencies_at_gamma_cm-1": [71, 72, 72, 73, 87, 110, 120, 122, 128, 130, 134, 138, 140, 140, 147, 151, 154, 168, 170, 173, 176, 176, 179, 181, 187, 190, 191, 192, 193, 195, 198, 200, 205, 207, 209, 209, 210, 210, 215, 216, 219, 224, 225, 236, 238, 244, 250, 252, 257, 257, 265, 278, 278, 278, 281, 295, 298, 318, 319, 321, 329, 333, 339, 341, 341, 351, 353, 355, 357, 358, 359, 361, 366, 376, 376, 378, 378, 378, 381, 398, 402], "frequencies_at_zone_boundary_cm-1": {"q = (0, 0, 1/2)": [37, 37, 37, 37, 55, 55, 102, 102, 105, 105, 125, 125, 131, 131, 133, 133, 148, 148, 156, 156, 171, 171, 172, 172, 178, 178, 188, 188, 188, 188, 192, 192, 194, 194, 200, 200, 210, 210, 210, 210, 213, 213, 214, 214, 229, 229, 234, 234, 248, 248, 253, 253, 261, 261, 278, 278, 280, 280, 296, 296, 319, 319, 324, 324, 337, 337, 340, 340, 353, 353, 354, 354, 360, 360, 364, 364, 376, 376, 378, 378, 378, 378, 400, 400], "q = (1/2, 1/2, 1/2)": [64, 64, 64, 64, 117, 117, 117, 117, 129, 129, 129, 129, 152, 152, 152, 152, 166, 166, 166, 166, 173, 173, 173, 173, 178, 178, 178, 178, 189, 189, 189, 189, 203, 203, 203, 203, 222, 222, 222, 222, 234, 234, 234, 234, 244, 244, 244, 244, 259, 259, 259, 259, 290, 290, 290, 290, 296, 296, 296, 296, 331, 331, 331, 331, 343, 343, 343, 343, 348, 348, 348, 348, 365, 365, 365, 365, 378, 378, 378, 378, 421, 421, 421, 421], "q = (1/2, 1/2, 0)": [65, 65, 65, 65, 117, 117, 117, 117, 127, 127, 127, 127, 153, 153, 153, 153, 167, 167, 167, 167, 173, 173, 173, 173, 177, 177, 177, 177, 189, 189, 189, 189, 203, 203, 203, 203, 223, 223, 223, 223, 233, 233, 233, 233, 244, 244, 244, 244, 259, 259, 259, 259, 290, 290, 290, 290, 296, 296, 296, 296, 331, 331, 331, 331, 343, 343, 343, 343, 348, 348, 348, 348, 365, 365, 365, 365, 379, 379, 379, 379, 421, 421, 421, 421], "q = (0, 1/2, 1/2)": [81, 81, 86, 86, 99, 99, 114, 114, 121, 121, 133, 133, 138, 138, 141, 141, 149, 149, 157, 157, 160, 160, 167, 167, 171, 171, 179, 179, 180, 180, 187, 187, 189, 189, 199, 199, 200, 200, 204, 204, 207, 207, 219, 219, 226, 226, 228, 228, 238, 238, 248, 248, 273, 273, 276, 276, 280, 280, 281, 281, 324, 324, 327, 327, 338, 338, 340, 340, 349, 349, 352, 352, 370, 370, 377, 377, 377, 377, 388, 388, 399, 399, 404, 404], "q = (0, 1/2, 0)": [83, 83, 89, 89, 99, 99, 112, 112, 120, 120, 124, 124, 141, 141, 145, 145, 151, 151, 157, 157, 160, 160, 165, 165, 170, 170, 177, 177, 181, 181, 185, 185, 190, 190, 199, 199, 200, 200, 202, 202, 216, 216, 219, 219, 222, 222, 230, 230, 234, 234, 249, 249, 273, 273, 276, 276, 280, 280, 281, 281, 325, 325, 326, 326, 337, 337, 340, 340, 349, 349, 352, 352, 372, 372, 373, 373, 378, 378, 388, 388, 400, 400, 403, 403], "q = (1/2, 0, 1/2)": [90, 90, 104, 104, 105, 105, 108, 108, 110, 110, 111, 111, 124, 124, 127, 127, 136, 136, 149, 149, 156, 156, 157, 157, 180, 180, 182, 182, 195, 195, 200, 200, 202, 202, 210, 210, 213, 213, 216, 216, 220, 220, 226, 226, 242, 242, 243, 243, 259, 259, 267, 267, 280, 280, 298, 298, 313, 313, 322, 322, 327, 327, 343, 343, 345, 345, 347, 347, 347, 347, 350, 350, 372, 372, 374, 374, 376, 376, 381, 381, 384, 384, 421, 421], "q = (1/2, 0, 0)": [91, 91, 101, 101, 105, 105, 107, 107, 111, 111, 118, 118, 123, 123, 124, 124, 136, 136, 142, 142, 157, 157, 161, 161, 182, 182, 184, 184, 191, 191, 201, 201, 202, 202, 207, 207, 216, 216, 217, 217, 220, 220, 230, 230, 236, 236, 245, 245, 259, 259, 267, 267, 279, 279, 298, 298, 313, 313, 322, 322, 327, 327, 340, 340, 343, 343, 347, 347, 350, 350, 352, 352, 372, 372, 374, 374, 375, 375, 381, 381, 384, 384, 422, 422]}, "dispersion_cm-1": {"(ζ, 0, 0)": {"ζ = 0": [0, 0, 0, 71, 72, 72, 73, 87, 110, 120, 122, 128, 130, 134, 138, 140, 140, 147, 151, 154, 168, 171, 173, 176, 176, 179, 181, 187, 190, 191, 192, 193, 195, 198, 200, 205, 207, 209, 209, 210, 210, 215, 216, 219, 224, 225, 236, 238, 244, 250, 252, 257, 257, 265, 278, 278, 278, 281, 295, 298, 318, 319, 321, 329, 333, 339, 341, 341, 351, 353, 355, 357, 358, 359, 361, 366, 376, 376, 378, 378, 378, 381, 398, 402], "ζ = 1/4*": [58, 64, 71, 73, 85, 86, 89, 112, 114, 116, 120, 128, 129, 131, 133, 136, 141, 143, 148, 152, 163, 164, 165, 173, 174, 177, 183, 183, 184, 186, 194, 196, 196, 197, 203, 208, 209, 213, 213, 213, 216, 225, 226, 227, 230, 233, 238, 247, 249, 259, 264, 270, 273, 278, 281, 286, 290, 295, 314, 314, 321, 323, 328, 334, 339, 341, 343, 346, 349, 353, 354, 355, 356, 363, 368, 372, 375, 375, 379, 380, 380, 383, 409, 411], "ζ = 1/2": [91, 91, 101, 101, 105, 105, 107, 107, 111, 111, 118, 118, 123, 123, 124, 124, 136, 136, 142, 142, 157, 157, 161, 161, 182, 182, 184, 184, 191, 191, 201, 201, 202, 202, 207, 207, 216, 216, 217, 217, 220, 220, 230, 230, 236, 236, 245, 245, 259, 259, 267, 267, 279, 279, 298, 298, 313, 313, 322, 322, 327, 327, 340, 340, 343, 343, 347, 347, 350, 350, 352, 352, 372, 372, 374, 374, 375, 375, 381, 381, 384, 384, 422, 422]}, "(0, ζ, 0)": {"ζ = 0": [0, 0, 0, 71, 72, 72, 73, 87, 110, 120, 122, 128, 130, 134, 138, 140, 140, 147, 151, 154, 168, 171, 173, 176, 176, 179, 181, 187, 190, 191, 192, 193, 195, 198, 200, 205, 207, 209, 209, 210, 210, 215, 216, 219, 224, 225, 236, 238, 244, 250, 252, 257, 257, 265, 278, 278, 278, 281, 295, 298, 318, 319, 321, 329, 333, 339, 341, 341, 351, 353, 355, 357, 358, 359, 361, 366, 376, 376, 378, 378, 378, 381, 398, 402], "ζ = 1/4*": [66, 70, 78, 87, 89, 98, 99, 104, 108, 112, 121, 126, 126, 131, 132, 145, 148, 151, 153, 157, 157, 169, 170, 171, 172, 174, 175, 178, 184, 188, 190, 192, 195, 197, 198, 200, 207, 207, 209, 209, 211, 216, 218, 222, 223, 224, 234, 235, 238, 242, 260, 261, 261, 265, 268, 270, 281, 282, 292, 294, 317, 317, 321, 324, 336, 339, 341, 347, 349, 351, 353, 355, 363, 363, 374, 374, 377, 377, 377, 379, 383, 384, 404, 407], "ζ = 1/2": [83, 83, 89, 89, 99, 99, 112, 112, 120, 120, 124, 124, 141, 141, 145, 145, 151, 151, 157, 157, 160, 160, 165, 165, 170, 170, 177, 177, 181, 181, 185, 185, 190, 190, 199, 199, 200, 200, 202, 202, 216, 216, 219, 219, 222, 222, 230, 230, 234, 234, 249, 249, 273, 273, 276, 276, 280, 280, 281, 281, 325, 325, 326, 326, 337, 337, 340, 340, 349, 349, 352, 352, 372, 372, 373, 373, 378, 378, 388, 388, 400, 400, 403, 403]}, "(0, 0, ζ)": {"ζ = 0": [0, 0, 0, 71, 72, 72, 73, 87, 110, 120, 122, 128, 130, 134, 138, 140, 140, 147, 151, 154, 168, 171, 173, 176, 176, 179, 181, 187, 190, 191, 192, 193, 195, 198, 200, 205, 207, 209, 209, 210, 210, 215, 216, 219, 224, 225, 236, 238, 244, 250, 252, 257, 257, 265, 278, 278, 278, 281, 295, 298, 318, 319, 321, 329, 333, 339, 341, 341, 351, 353, 355, 357, 358, 359, 361, 366, 376, 376, 378, 378, 378, 381, 398, 402], "ζ = 1/4*": [19, 19, 29, 55, 55, 76, 88, 89, 115, 115, 121, 125, 131, 134, 134, 135, 143, 149, 152, 160, 164, 171, 173, 176, 177, 179, 183, 188, 190, 190, 193, 193, 194, 195, 200, 203, 209, 209, 209, 210, 212, 214, 215, 217, 226, 228, 235, 237, 245, 251, 251, 256, 258, 263, 278, 278, 279, 281, 295, 298, 318, 319, 322, 327, 335, 339, 339, 341, 352, 353, 355, 356, 359, 361, 361, 366, 376, 376, 378, 378, 378, 380, 398, 401], "ζ = 1/2": [37, 37, 37, 37, 55, 55, 102, 102, 105, 105, 125, 125, 131, 131, 133, 133, 148, 148, 156, 156, 171, 171, 172, 172, 178, 178, 188, 188, 188, 188, 192, 192, 194, 194, 200, 200, 210, 210, 210, 210, 213, 213, 214, 214, 229, 229, 234, 234, 248, 248, 253, 253, 261, 261, 278, 278, 280, 280, 296, 296, 319, 319, 324, 324, 337, 337, 340, 340, 353, 353, 354, 354, 360, 360, 364, 364, 376, 376, 378, 378, 378, 378, 400, 400]}}, "density_of_states": {"bin_width_cm-1": 25, "percent_of_modes": [0, 0, 2, 4, 7, 7, 9, 11, 10, 8, 5, 6, 3, 9, 8, 7, 3]}, "mean_frequency_cm-1": 238, "mean_frequency_by_element_cm-1": {"Ru": 190, "Si": 302}, "debye_temperature_of_the_mean_frequency_K": 456, "widest_gap_cm-1": 0, "zero_point_energy_meV_per_atom": 44.2, "vibrational_free_energy_meV_per_atom": {"50 K": 44, "100 K": 42, "200 K": 30, "298 K": 8, "600 K": -99, "1000 K": -300}, "vibrational_entropy_J_per_K_mol_atoms": {"50 K": 1.4, "100 K": 6.3, "200 K": 17.1, "298 K": 25.4, "600 K": 41.7, "1000 K": 54.2}, "isochoric_heat_capacity_J_per_K_mol_atoms": {"50 K": 3.6, "100 K": 11.2, "200 K": 19.3, "298 K": 22.1, "600 K": 24.2, "1000 K": 24.7}, "isochoric_specific_heat_at_298_K_J_per_g_K": 0.317, "mean_on_site_force_constant_N_per_m": {"Ru": 245, "Si": 163}, "rms_displacement_along_one_axis_at_298_K_Å": {"Ru": 0.06, "Si": 0.072}, "rms_displacement_along_one_axis_at_0_K_Å": {"Ru": 0.032, "Si": 0.048}, "rms_displacement_by_axis_at_298_K_Å": {"Ru": {"a": 0.06, "b": 0.061, "c": 0.059}, "Si": {"a": 0.08, "b": 0.063, "c": 0.074}}}, "ground_state": {"method": "r²SCAN", "program": "dft", "energy_above_hull_meV_per_atom": 11, "magnetic_order": "none"}, "notes_on_the_results": {"notes": ["The zone's boundary is listed only where a wave doubles the cell. The softest mode there has 83% of its kinetic energy on Ru and 17% on Si, and moves the atoms mostly along a.", "The spectrum has no gap wider than 6 cm⁻¹."]}, "run_times": {"this_property": ["r²SCAN single point, 115 runs: from 28 s (28 atoms, 128 k-points) to 2.4 min (56 atoms, 64 k-points) on 16 vCPUs (AMD EPYC), summing to 2.8 h.", "r²SCAN single point, 42 runs (112 atoms, 32 k-points): 1.9 to 4.1 min each on 16 vCPUs, summing to 2.3 h.", "phonopy, phonon spectrum and thermal properties from given force constants (28 atoms): 2 s on 4 vCPUs (Intel Xeon).", "phonopy, phonon density of states from given force constants (28 atoms): 2 s on 4 vCPUs (Intel Xeon).", "phonopy, phonon dispersion from given force constants (28 atoms): 1 s on 4 vCPUs (Intel Xeon).", "Together these used 80 vCPU-hours."]}}